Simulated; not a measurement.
{"formula": "PbEu(OH)2Br2", "space_group": "Cm", "property": "magnetic ground state among collinear orders", "method": {"name": "r²SCAN", "program": "dft", "known_error": "On compounds whose moments are Eu's in our tests, it told rightly whether a magnet has a net moment or is an antiferromagnet in 40 of 65, gave a net moment to 25 of the 51 antiferromagnets, and gave moments to all 6 that have no magnetic order. Its competing phases and elements may have used any of our builds. Put on one zero, their energies agreed within 0.13 meV per atom in nine of ten, but about one magnetic run in fifty ended in another state."}, "notes": ["The moments are spins alone, and a site's is that within a sphere whose radius is about 0.4 of its atom's shortest bond.", "The values with spin–orbit coupling rest on a further run, with no atom moved and the spins started along c. All the others leave it out.", "r²SCAN can make the volume of a compound of divalent Eu 5% too small.", "r²SCAN puts europium's filled 4f states too high, so the real gap may be much wider than r²SCAN's.", "With spin–orbit coupling a gap in r²SCAN is usually too narrow, so it needn't be nearer the real one than the gap without."], "caution": "Some of these results are doubtful; see the notes after them.", "structure": {"cell": {"a": 11.528, "b": 4.058, "c": 7.467, "beta": 118.53}, "sites": [["Pb", "2a", 0, 0, 0], ["Eu", "2a", 0.3469, 0, 0.4918], ["O", "2a", 0.3797, 0, 0.8469], ["O", "2a", 0.9731, 0, 0.6672], ["H", "2a", 0.0547, 0, 0.6601], ["H", "2a", 0.3071, 0, 0.8773], ["Br", "2a", 0.6197, 0, 0.4571], ["Br", "2a", 0.7632, 0, 0.1065]], "relaxed_in": "r²SCAN", "starting_structure": "a calculated one from the Open Quantum Materials Database"}, "values": {"magnetic_order": "ferromagnetic", "kind_of_order_is_decided_in_this_method": false, "net_moment_μB_per_formula_unit": 7.0, "magnetisation_T": 0.53, "site_moments_μB": {"Eu": 6.73}, "with_spin_orbit": {"sizes_of_spin_moments_μB": {"Eu": 6.67}, "net_spin_moment_μB_per_formula_unit": 6.94}, "without_it_on_the_same_k_points": {"sizes_of_spin_moments_μB": {"Eu": 6.73}, "net_spin_moment_μB_per_formula_unit": 7.0}, "list_of_orders": [{"order": "parallel spins", "energy_meV_per_magnetic_atom": 0}, {"order": "spins opposed in none of the Eu–Eu pairs at 4.06 Å, none at 6.11 Å, all at 7.21 Å and all at 7.47 Å", "energy_meV_per_magnetic_atom": 0.5}, {"order": "spins opposed in none of the Eu–Eu pairs at 4.06 Å, all at 6.11 Å, none at 7.21 Å and all at 7.47 Å", "energy_meV_per_magnetic_atom": 1.2}, {"order": "spins opposed in none of the Eu–Eu pairs at 4.06 Å, all at 6.11 Å, all at 7.21 Å and none at 7.47 Å", "energy_meV_per_magnetic_atom": 1.5}]}, "ground_state": {"method": "r²SCAN", "program": "dft", "energy_above_hull_meV_per_atom": 0}, "notes_on_the_results": {"notes": ["By their coarse meshes of k-points, the list's energies can be several meV off.", "Going by its formulas, the lowest mixture of competing phases holds more trivalent Eu than the crystal does. r²SCAN binds that ion too weakly, and so puts the crystal too low against that mixture.", "The magnetic order is undecided, since the lowest states are too close to rank with confidence. One of them has opposed spins and no net moment, and the values are for another. The pairs that Br bridges at over 140° are Eu–Br–Eu at 6.11 Å (140°).", "This is the lowest state found from six collinear starts. The list's distances and energies, per Eu, are from rougher runs with fewer k-points, on the structure relaxed from parallel spins. With the full k-points, and relaxed only where that promised a gain, the best other state lies 0.5 meV per Eu higher. The list leaves out further states, from +2.3 up."]}}